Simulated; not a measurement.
{"formula": "MgTi2Pd3", "space_group": "P4/mmm", "property": "magnetic ground state among collinear orders", "method": {"name": "r²SCAN", "program": "dft", "known_error": "On metals with no moment on V to Ni or in an f shell in our tests, it told rightly whether a magnet has a net moment or is an antiferromagnet in 4 of 7, gave moments to 7 of 18 that have no magnetic order, and made weak magnets' moments several times too large. Its competing phases and elements may have used any of our builds. Put on one zero, their energies agreed within 0.13 meV per atom in nine of ten, but about one magnetic run in fifty ended in another state."}, "notes": ["The moments are spins alone, and a site's is that within a sphere whose radius is about 0.4 of its atom's shortest bond.", "r²SCAN can give a metal moments that are too large, or that the real one lacks, and can choose the wrong order."], "caution": "Some of these results are doubtful; see the notes after them.", "structure": {"cell": {"a": 2.896, "c": 11.119}, "sites": [["Mg", "1a", 0, 0, 0], ["Ti", "2g", 0, 0, 0.3311], ["Pd", "1d", 0.5, 0.5, 0.5], ["Pd", "2h", 0.5, 0.5, 0.1672]], "relaxed_in": "r²SCAN", "starting_structure": "a calculated one from the Alexandria database"}, "values": {"magnetic_order": "antiferromagnetic", "kind_of_order_is_decided_in_this_method": false, "net_moment_μB_per_formula_unit": 0.0, "site_moments_μB": {"Ti": [0.62, -0.62]}, "list_of_orders": [{"order": "parallel spins", "energy_meV_per_magnetic_atom": 0}, {"order": "the ground state's order (spins opposed in none of the Ti–Ti pairs at 2.91 Å, all at 3.73 Å and none at 7.32 Å)", "energy_meV_per_magnetic_atom": 2.3}, {"order": "spins opposed in none of the Ti–Ti pairs at 2.91 Å, all at 3.73 Å and all at 7.32 Å", "energy_meV_per_magnetic_atom": 4.9}, {"order": "spins opposed in none of the Ti–Ti pairs at 2.91 Å, none at 3.73 Å and all at 7.32 Å", "energy_meV_per_magnetic_atom": 6.2}]}, "ground_state": {"method": "r²SCAN", "program": "dft", "energy_above_hull_meV_per_atom": 12}, "notes_on_the_results": {"notes": ["By their coarse meshes of k-points, the list's energies can be several meV off.", "The magnetic order is undecided, since the lowest states are too close to rank with confidence. One of them has a net moment of 1.8 μB per formula unit, and the values are for another. Spins are parallel out to 2.90 Å, and opposed in all of the Ti–Ti pairs at 3.76 Å and in none at 4.10 Å. The spins form (001) layers 3.8 to 7.4 Å apart, two up and two down.", "This is the lowest state found from 19 collinear starts. The list's distances and energies, per Ti, are from rougher runs with fewer k-points, on the structure relaxed from parallel spins. With the two compared states relaxed and with the full k-points, this state lies 3.3 meV per Ti below parallel spins. The list leaves out further states, from +17.7 up."]}}